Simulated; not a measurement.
{"formula": "CaZr2Pt2", "space_group": "I4/mmm", "property": "relaxed structure and formation energy", "method": {"name": "r²SCAN", "program": "dft", "known_error": "On alloys and other crystals with few anions or none in our tests, it missed measured formation enthalpies by 0.05 eV per atom and volumes by 1.5% on average. Its competing phases and elements may have used any of our builds. Put on one zero, their energies agreed within 0.13 meV per atom in nine of ten, but about one magnetic run in fifty ended in another state."}, "notes": ["A learned potential took the relaxation's first steps, and DFT finished it. No distortion of lower symmetry was looked for, except any that an order of spins or orbitals brings, so the crystal may be unstable against one.", "The values with spin–orbit coupling rest on a further run, with no atom moved. All the others leave it out.", "The hull is built from a list of measured and predicted phases of these elements, in the same method. Most of those were relaxed by a learned potential and then loosely by DFT, which in a few left the potential's cell as it was.", "In our tests the cohesive energies of 22 transition metals missed by 0.4 eV per atom on average, and a compound carries its elements' errors in proportion.", "The states at the Fermi level are averaged over about 0.1 eV.", "The formation energy is relative to fcc Ca, ω-Zr (lower in r²SCAN than its usual form) and fcc Pt.", "Our list of phases has no other structure of this formula, so none was compared."], "structure": {"cell": {"a": 4.652, "c": 10.659}, "sites": [["Ca", "2a", 0, 0, 0], ["Zr", "4d", 0, 0.5, 0.25], ["Pt", "4e", 0, 0, 0.3775]], "relaxed_in": "r²SCAN", "before_relaxation": {"source": "a calculated one from the Open Quantum Materials Database", "space_group": "I4/mmm", "cell": {"a": 4.65, "c": 10.767}, "sites": [["Ca", "2a", 0, 0, 0], ["Zr", "4d", 0, 0.5, 0.25], ["Pt", "4e", 0, 0, 0.3778]]}}, "values": {"formation_energy_eV_per_atom": -0.924, "energy_above_hull_meV_per_atom": 60, "cohesive_energy_eV_per_atom": 5.89, "band_gap_eV": 0.0, "states_at_fermi_level_per_eV_per_atom": 0.45, "unenhanced_sommerfeld_coefficient_mJ_per_K2_per_mol_of_atoms": 1.06, "density_g_per_cm3": 8.82, "volume_Å3_per_atom": 23.07, "magnetic_order": "none", "formation_energy_with_spin_orbit_eV_per_atom": -0.922, "band_gap_with_spin_orbit_eV": 0.0, "states_at_fermi_level_with_spin_orbit_per_eV_per_atom": 0.45, "dimensions_of_bonding": 3, "is_polar": false, "nearest_neighbours_Å": {"Pt–Pt": 2.61, "Zr–Pt": 2.69, "Ca–Zr": 3.54}, "neighbours": {"Ca": "8 Zr at 3.54 Å and 8 Pt at 3.54 Å", "Zr": "4 Pt at 2.69 Å, 4 Zr at 3.29 Å and 4 Ca at 3.54 Å [distorted cuboctahedron]", "Pt": "1 Pt at 2.61 Å, 4 Zr at 2.69 Å and 4 Ca at 3.54 Å"}, "lowest_mixture_of_other_formulas": [{"formula": "ZrPt", "space_group": "Cmcm", "share_of_atoms": 0.48, "formation_energy_eV_per_atom": -1.207, "structure_is_from": "the Materials Project"}, {"formula": "Ca5Pt2", "space_group": "C2/c", "share_of_atoms": 0.28, "formation_energy_eV_per_atom": -0.738, "structure_is_from": "the Materials Project"}, {"formula": "Zr2Pt", "space_group": "I4/mcm", "share_of_atoms": 0.24, "formation_energy_eV_per_atom": -0.825, "structure_is_by_analogy": true}], "energy_above_that_mixture_meV_per_atom": 60}, "notes_on_the_results": {"notes": ["No lower state came from starting with parallel spins."]}, "run_times": {"relaxation_and_ground_state": ["The learned potential PET-MAD, first guess at the structure, which DFT may not use (5 atoms): 35 s on 4 vCPUs (Intel Xeon).", "r²SCAN single point, 5 runs (5 atoms): from 3 s (288 k-points, light settings) to 14 s (864 k-points) on 4 vCPUs, summing to 38 s.", "r²SCAN relaxation (5 atoms, 400 k-points, 4 steps): 14 s on 4 vCPUs (Intel Xeon).", "r²SCAN single point with band energies (5 atoms, 400 k-points, bands at 199 k-points): 21 s on 4 vCPUs (Intel Xeon).", "r²SCAN single point with density of states (5 atoms, 147 k-points, 1,176-point k-mesh for the density of states): 14 s on 4 vCPUs (Intel Xeon).", "r²SCAN+SOC single point with density of states (5 atoms, 147 k-points, 1,176-point k-mesh for the density of states): 8 s on 16 vCPUs (AMD EPYC).", "Together these used 10 vCPU-minutes."]}}